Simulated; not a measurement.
{"formula": "AuAlTe2", "space_group": "P1", "property": "electric field gradients and quadrupole couplings", "method": {"name": "r²SCAN+rVV10", "program": "dft", "known_error": "These runs use's own PAW data, which differ from the ground state's."}, "notes": ["The gradients are for atoms at rest. Vzz is the tensor's principal value of largest size. A coupling is the size of eQVzz/h, for the isotope's tabulated quadrupole moment Q (Stone, IAEA, INDC(NDS)-0833, 2021). A site's number counts its element's sites in the structure's order.", "Spin–orbit coupling is left out, which can move the gradients at and beside Au and Te. In our tests it moved some heavy elements' by next to nothing, and Bi's in Bi₂Se₃ by over half.", "The remaining notes are on the crystal's structure and ground state.", "Without spin–orbit coupling, a narrow gap in r²SCAN+rVV10 of a compound of Sb, Te, Hg or Tl can be too wide as well as too narrow."], "caution": "Some of these results are doubtful; see the notes after them.", "structure": {"cell": {"a": 6.104, "b": 6.203, "c": 6.497, "alpha": 84.17, "beta": 87.1, "gamma": 90.33}, "sites": [["Au", "1a", 0, 0, 0], ["Au", "1a", 0.3577, 0.4255, 0.8687], ["Al", "1a", 0.3966, 0.0559, 0.4142], ["Al", "1a", 0.4071, 0.0209, 0.9009], ["Te", "1a", 0.1202, 0.3205, 0.2197], ["Te", "1a", 0.1418, 0.7823, 0.6772], ["Te", "1a", 0.6156, 0.7958, 0.1842], ["Te", "1a", 0.6692, 0.2647, 0.626]], "relaxed_in": "r²SCAN+rVV10", "starting_structure": "a calculated one from the Alexandria database"}, "values": {"sites": {"Au1": {"Vzz_1e21_V_per_m2": 35.0, "asymmetry": 0.17, "Vzz_axis": "at 65° to its shortest bond (to Al)", "isotope": "197Au", "quadrupole_coupling_size_MHz": 463, "highest_NQR_line_MHz": 232}, "Au2": {"Vzz_1e21_V_per_m2": 36.9, "asymmetry": 0.33, "Vzz_axis": "at 60° to its shortest bond (to Al)", "isotope": "197Au", "quadrupole_coupling_size_MHz": 488, "highest_NQR_line_MHz": 248}, "Al1": {"Vzz_1e21_V_per_m2": 1.07, "asymmetry": 0.68, "isotope": "27Al", "quadrupole_coupling_size_MHz": 3.78, "highest_NQR_line_MHz": 1.05}, "Al2": {"Vzz_1e21_V_per_m2": 2.36, "asymmetry": 0.31, "isotope": "27Al", "quadrupole_coupling_size_MHz": 8.36, "highest_NQR_line_MHz": 2.46}, "Te1": {"Vzz_1e21_V_per_m2": 18.5, "asymmetry": 0.37}, "Te2": {"Vzz_1e21_V_per_m2": 21.3, "asymmetry": 0.96}, "Te3": {"Vzz_1e21_V_per_m2": -18.3, "asymmetry": 0.38}, "Te4": {"Vzz_1e21_V_per_m2": -29.0, "asymmetry": 0.87}}}, "ground_state": {"method": "r²SCAN+rVV10", "program": "dft", "energy_above_hull_meV_per_atom": 56, "magnetic_order": "none"}, "notes_on_the_results": {"notes": ["By Löwdin's projections in the DFT code, Au1's d orbitals hold 9.71 electrons, and dxy + dx²−y² − (dxz + dyz)/2 − dz² is −0.10, with z along the axis of Vzz; Au2's d orbitals hold 9.71 electrons, and dxy + dx²−y² − (dxz + dyz)/2 − dz² is −0.09, with z along the axis of Vzz. These counts move charge from anions to cations, so they compare only between sites with like neighbours, and to about 0.03 electron. A positive imbalance makes Vzz more positive, but uneven p orbitals, which aren't counted, often outweigh it.", "The gradient at Au1 and Au2 is less sure than the known error says. Those of linear gold(I) were 11 to 38% too small, and those of square-planar gold(III) up to 1.9 mm/s off, most of all where the measured one is near zero.", "Where the asymmetry is near 1, Vzz's sign and axis say little.", "The remaining notes are on the crystal's structure and ground state.", "Another structure of this formula, one from OQMD in space group Ibam, lies 49 meV per atom below the crystal."]}, "run_times": {"this_property": ["r²SCAN+rVV10 single point with electric field gradients (8 atoms, 168 k-points): 47 s on 4 vCPUs (Intel Xeon).", "r²SCAN+rVV10 single point (8 atoms, 168 k-points): 20 s on 16 vCPUs (AMD EPYC).", "Together these used 8.5 vCPU-minutes."]}}